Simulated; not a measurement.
{"formula": "NaCuCdS2", "space_group": "P3m1", "property": "relaxed structure and formation energy", "method": {"name": "r²SCAN", "program": "dft", "known_error": "On compounds other than oxides and halides in our tests, it missed measured formation enthalpies by 0.06 eV per atom and volumes by 1.6% on average. Its competing phases and elements may have used any of our builds. Put on one zero, their energies agreed within 0.13 meV per atom in nine of ten, but about one magnetic run in fifty ended in another state."}, "notes": ["A learned potential took the relaxation's first steps, and DFT finished it. No distortion of lower symmetry was looked for, except any that an order of spins or orbitals brings, so the crystal may be unstable against one.", "The hull is built from a list of measured and predicted phases of these elements, in the same method. Most of those were relaxed by a learned potential and then loosely by DFT, which in a few left the potential's cell as it was.", "In our tests the cohesive energies of 22 transition metals missed by 0.4 eV per atom on average, and a compound carries its elements' errors in proportion.", "A label such as S1 counts that element's sites, in the structure's order.", "The formation energy is relative to bcc Na, fcc Cu, hcp Cd and orthorhombic S₈.", "Our list of phases has no other structure of this formula, so none was compared.", "r²SCAN puts Cu's and Ag's filled d levels too high, so such a compound's gap is typically 0.6 to 1.1 eV too narrow, and can close."], "caution": "Some of these results are doubtful; see the notes after them.", "structure": {"cell": {"a": 3.956, "c": 7.386}, "sites": [["Na", "1a", 0, 0, 0], ["Cu", "1b", "1/3", "2/3", 0.2802], ["Cd", "1c", "2/3", "1/3", 0.605], ["S", "1b", "1/3", "2/3", 0.7616], ["S", "1c", "2/3", "1/3", 0.2609]], "relaxed_in": "r²SCAN", "before_relaxation": {"source": "a calculated one, made by putting other elements into a structure from the Materials Project or the Crystallography Open Database and relaxing it with the learned potential PET-OMat", "space_group": "P3m1", "cell": {"a": 3.982, "c": 7.5}, "sites": [["Na", "1a", 0, 0, 0], ["Cu", "1b", "1/3", "2/3", 0.2801], ["Cd", "1c", "2/3", "1/3", 0.6081], ["S", "1b", "1/3", "2/3", 0.7644], ["S", "1c", "2/3", "1/3", 0.2659]]}}, "values": {"formation_energy_eV_per_atom": -0.805, "energy_above_hull_meV_per_atom": 12, "cohesive_energy_eV_per_atom": 3.19, "band_gap_eV": 0.44, "gap_is_direct": true, "least_direct_gap_eV": 0.44, "density_g_per_cm3": 4.36, "volume_Å3_per_atom": 20.02, "magnetic_order": "none", "dimensions_of_bonding": 3, "is_polar": true, "nearest_neighbours_Å": {"Cu–S": 2.29, "Cd–S": 2.54, "Na–S": 2.88}, "neighbours": {"Na": "6 S (3 at 2.88 and 3 at 2.99 Å) [NaS₆ octahedron, angles 83 to 95°]", "Cu": "3 S at 2.29 Å [CuS₃ trigonal plane]", "Cd": "4 S (1 at 2.54 and 3 at 2.56 Å) [CdS₄ tetrahedron, angles 101 to 117°]", "S1": "3 Cd at 2.56 Å and 3 Na at 2.88 Å", "S2": "3 Cu at 2.29 Å, 1 Cd at 2.54 Å and 3 Na at 2.99 Å"}, "shortest_distances_of_other_pairs_Å": {"Na–Cu": 3.08, "Cu–Cd": 3.31, "Na–Cd": 3.71, "Na–Na": 3.96, "Cu–Cu": 3.96, "Cd–Cd": 3.96}, "lowest_mixture_of_other_formulas": [{"formula": "Na3Cu4S4", "space_group": "Pbam", "share_of_atoms": 0.44, "formation_energy_eV_per_atom": -0.756, "structure_is_from": "the Materials Project"}, {"formula": "CdS", "space_group": "P6_3mc", "share_of_atoms": 0.28, "formation_energy_eV_per_atom": -0.81, "structure_is_from": "the Materials Project"}, {"formula": "Na4Cd3S5", "space_group": "Pnma", "share_of_atoms": 0.24, "formation_energy_eV_per_atom": -1.076, "structure_is_by_analogy": true}, {"formula": "Cu", "share_of_atoms": 0.04}], "energy_above_that_mixture_meV_per_atom": 12}, "notes_on_the_results": {"notes": ["With a gap as narrow as this crystal's, r²SCAN can put the wrong valley lowest, as it does in Ge.", "Through its 6 S, Na shares edges with 6 Na, 3 Cu and 3 Cd, and corners with 3 Cu and 6 Cd. Through its 3 S, Cu shares edges with 3 Na, and corners with 3 Na, 6 Cu (Cu–S–Cu 120°) and 3 Cd. Through its 4 S, Cd shares edges with 3 Na, and corners with 6 Na, 3 Cu and 6 Cd (Cd–S–Cd 101°).", "No moments survive from a start with parallel spins.", "The band gap is direct, at Γ."]}, "run_times": {"relaxation_and_ground_state": ["r²SCAN single point, 3 runs (5 atoms): from 7 s (108 k-points, spin-polarised) to 18 s (450 k-points) on 4 vCPUs (Intel Xeon), summing to 39 s.", "r²SCAN relaxation (5 atoms, 243 k-points, 6 steps): 14 s on 4 vCPUs (Intel Xeon).", "r²SCAN single point with band energies, 2 runs (5 atoms, 243 k-points): 9 s (bands at 3 k-points) and 24 s (bands at 161 k-points) on 4 vCPUs (Intel Xeon).", "Together these used 5.7 vCPU-minutes."]}}